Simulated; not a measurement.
{"formula": "Ti3MoPd", "space_group": "Cmcm", "property": "electric field gradients and quadrupole couplings", "method": {"name": "r²SCAN", "program": "our DFT code", "known_error": "In our tests on 74 crystals, 83 quadrupole couplings of various elements lay typically 10% from the measured ones, and within 25% four times in five, though small ones can be far off."}, "notes": ["The gradients are for atoms at rest. Vzz is the tensor's principal value of largest size. A coupling is the size of eQVzz/h, for the isotope's tabulated quadrupole moment Q (Stone, IAEA, INDC(NDS)-0833, 2021). A site's number counts its element's sites in the structure's order.", "The gradient at Pd is what is left of large parts that cancel. In our repeats of gradients over 0.3 × 10²¹ V/m² that passed our other checks, our DFT code's and VASP's sizes differed by over a quarter at 3 of 36 sites of Pd and 12 of 55 of Pt."], "caution": "Some of these results are doubtful; see the notes after them.", "structure": {"cell": {"a": 4.43, "b": 15.926, "c": 4.438}, "sites": [["Ti", "4c", 0, 0.054, 0.25], ["Ti", "4c", 0, 0.2497, 0.25], ["Ti", "4c", 0, 0.4439, 0.25], ["Mo", "4c", 0, 0.8488, 0.25], ["Pd", "4c", 0, 0.6501, 0.25]], "relaxed_in": "r²SCAN", "starting_structure": "a calculated one from the Alexandria database"}, "values": {"sites": {"Ti1": {"Vzz_1e21_V_per_m2": -0.51, "asymmetry": 0.93, "Vzz_axis": "along c", "isotope": "49Ti", "quadrupole_coupling_size_MHz": 3.02, "highest_NQR_line_MHz": 0.587}, "Ti2": {"Vzz_1e21_V_per_m2": -0.4, "asymmetry": 0.11, "Vzz_axis": "along b", "isotope": "49Ti", "quadrupole_coupling_size_MHz": 2.38, "highest_NQR_line_MHz": 0.51}, "Ti3": {"Vzz_1e21_V_per_m2": 2.0, "asymmetry": 0.23, "Vzz_axis": "along b", "isotope": "49Ti", "quadrupole_coupling_size_MHz": 11.9, "highest_NQR_line_MHz": 2.54}, "Mo": {"Vzz_1e21_V_per_m2": -2.01, "asymmetry": 0.45, "isotope": "95Mo", "quadrupole_coupling_size_MHz": 1.07, "highest_NQR_line_MHz": 0.31}, "Pd": {"Vzz_1e21_V_per_m2": 2.75, "asymmetry": 0.22, "isotope": "105Pd", "quadrupole_coupling_size_MHz": 43.8, "highest_NQR_line_MHz": 13.0}}}, "ground_state": {"method": "r²SCAN", "program": "our DFT code", "energy_above_hull_meV_per_atom": 25, "magnetic_order": "none"}, "notes_on_the_results": {"notes": ["At Mo and Pd, a coarser mesh of k-points may change the gradient by up to a quarter, or by 0.04 × 10²¹ V/m² where it is small.", "Where the asymmetry is near 1, Vzz's sign and axis say little."]}, "run_times": {"this_property": ["Our DFT code, r²SCAN single point with electric field gradients, 2 runs (10 atoms): 26 s (2,688 k-points) and 29 s (1,188 k-points) on 16 vCPUs (Intel Xeon)."]}}